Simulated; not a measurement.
{"defect": "interstitial H", "place": "0.9 Å into the In₀.₅Ga₀.₅As from interface 2, the lower cation-terminated (001) face of In₀.₅Ga₀.₅As under Al₂O₃", "stack": "Al₂O₃ on cation-terminated In₀.₅Ga₀.₅As(001)", "series": ["interstitial H in a stack of Al₂O₃ on cation-terminated In₀.₅Ga₀.₅As(001), by its depth at interface 2, the lower cation-terminated (001) face of In₀.₅Ga₀.₅As under Al₂O₃"], "model": "The clean cell has 262 atoms and is 11.8 × 11.7 Å in the plane. It repeats 19 Å of In₀.₅Ga₀.₅As and 13 Å of amorphous Al₂O₃, with no vacuum. The cell is a periodic stack of 19 Å of In₀.₅Ga₀.₅As(001), at its own r²SCAN lattice in the plane, and 13 Å of amorphous Al₂O₃, of about 3.2 g/cm³. The alloy is ordered, with In and Ga in alternate planes that are normal to the interface. The channel's two faces have 19 In–O, 14 Ga–O and 2 Ga–H bonds. The film has just enough oxygen to close every shell. The learned potentials NEP89 and PET-MAD melted the film and cooled it over about 140 ps, with restraints that kept the faces' chosen bonds, the layers and a small dipole, and kept it from crystallising. It was chosen from several such quenches for a clean gap and a weak field in the channel, in r²SCAN. r²SCAN made and undid 12 defects in it, to let it settle, and relaxed its atoms and its period. A real interface has many local structures, and this is only one model. The disorder of so small a cell leaves a built-in field of about 0.5 V/nm in the film, in HSE06, which shifts its levels with depth.", "method": "Plane-wave PAW DFT in our DFT code, with waves that fade out about a cutoff of 510 eV and end at 561, the one k-point (¼, ¼, ¼) and 0.01 eV of Gaussian smearing. The meta-GGA r²SCAN and the screened hybrid HSE06 each relaxed all the atoms, at a fixed lattice. The learned potential PET-MAD, which knows no charge, relaxed 116 starts near this site and proposed 32 forms. Rough neutral single points, and then the relaxed states' orbitals, suggested which charges could be stable with the Fermi level between about -1.6 and 2.5 eV on HSE06's scale below. No charge past ±4 was tried, nor past ±2 in a cell that differs from the clean one only by an O atom or an added H. r²SCAN relaxed the likeliest forms, and some that were built by rule, with the charge +1, 0 or −1. In each charge that it held, it also relaxed any new form among the lowest two that another learned potential found from those forms and 32 or more distortions. That search had two rounds, whose starts and forms are counted together, repeats included. The second had more and other distortions, and handed up to twice as many forms to r²SCAN. HSE06 relaxed the lowest of them and further starts, with the charge +1, 0 or −1. Each charge's lowest state was then solved again, in every functional, with a free spin and a search for lower electronic states. A charge counts only if it stays at the defect. Its periodic images are removed by this study's own solution of Komsa and Pasquarello's model, with a Gaussian charge and a fitted dipole between layers of calculated permittivity, lined up at the far atoms. As a check, HSE06 relaxed each state again in a cell of twice the area, without that search. A layer's band edges are calculated apart, in the same functional on a k-mesh, and lined up by the potential at its inner atoms. They are the bulk material's, and lack a thin layer's confinement, though a monolayer's are those of the lone sheet. A crystal's have r²SCAN's shift from spin–orbit coupling, which nothing else has, and a glass's lie in the tails of its bands. No energy has vibrations or temperature.", "known_errors": "Against 10 measured levels of dangling bonds at Si and SiC under SiO₂, HSE06 was 0.58 eV off on average (28% of the gap). That failed our check, as it did no better between like cases than predicting no change. On Si its +1/0 levels were on average 0.31 eV too low (28%), and its 0/−1 levels 0.13 eV too high (12%). On SiC those of a C adatom over a second-layer C, which may not be the measured centre, were 2.01 eV too high (62%). Against 46 measured levels of main-group defects in bulk crystals, placed in the middle of such stacks' channels, HSE06 gave a value for 43, and was 0.13 eV off on average (7% of the gap). That missed our marks, but beat predicting no change between like cases. Against 24 measured levels of transition metals placed likewise, HSE06 was 0.18 eV off on average (13% of the gap). That passed our check. Against 9 measured levels in insulators, which are less surely assigned, HSE06 gave a value for 7, and was 0.54 eV off on average (8% of the insulator's calculated gap), mostly too low. That missed our marks, but beat predicting no change between like cases. Against 36 measured valence offsets at insulators, HSE06 was 0.73 eV off on average (36% of their size), mostly too low. That missed our marks, but beat predicting no change between like cases. HSE06's isotropic hyperfine couplings were a median of 22% from 9 measured ones. That missed our marks, but beat predicting no change between like cases. This stack's HSE06 barrier for holes from In₀.₅Ga₀.₅As into amorphous Al₂O₃, as a mean over its interfaces, is 0.50 eV (19%) under one laboratory's measurement. This stack's HSE06 barrier for electrons from the valence edge of In₀.₅Ga₀.₅As into amorphous Al₂O₃, as a mean over its interfaces, is 0.08 eV (2%) under the median of 2 laboratories' measurements. A 4×4 k-mesh moved r²SCAN's formation energies of seven defects by up to 0.03 eV (about 1%) in a stack on Si that is 12 Å wide, and a Si vacancy's by 0.18 eV (about 5%) in one of 11 Å. The search for forms had one round unless the method says two, and it can miss a lower one, above all in a glass. After one round, a harder search put some charge over 0.1 eV lower in r²SCAN in 18 of 70 random defects, by 0.55 eV on average (19% of those formation energies) and up to 1.3. After two, a third round did so in 8 of 50 others, by 0.47 eV on average (23% of those formation energies) and up to 1.0. A state with fewer than two unpaired electrons had our DFT code's light search for lower electronic states, and its standard one lowered none of 180 such states. In 139 defects, VASP's r²SCAN levels on the same structures differed by 0.02 eV on average (0.8% of the first layer's HSE06 gap).", "notes": ["In HSE06's charge 0 and −1 the H is no atom or hydride, but still a proton on an anion, and each electron beyond charge +1 lies on the stack's own atoms beside it.", "At a level outside the gap of In₀.₅Ga₀.₅As, one of the two charges would in time give its carrier to those bands. It stays at the defect here, since this thin cell's gap is wider or its own atoms hold it."], "conventions": "Edges, levels and orbitals count from each functional's own valence edge of In₀.₅Ga₀.₅As, where that layer comes nearest to the defect. A formation energy has the Fermi level there, and exchanges atoms with H₂ molecules. Atoms keep their numbers in the clean stack. The near atoms' places count from the defect's centre, with z across the layers. Each is at its periodic image nearest that, so a bond may cross the cell's edge. An IAO charge is an atom's charge in our DFT code's intrinsic atomic orbitals. A distortion includes any shift of whole layers against each other, which so small a cell can exaggerate.", "band_edges_eV": {"HSE06": {"In₀.₅Ga₀.₅As": {"valence": 0.0, "conduction": 0.52}, "amorphous Al₂O₃": {"valence": -1.93, "conduction": 3.51}}, "HISS": {"In₀.₅Ga₀.₅As": {"valence": 0.0, "conduction": 0.84}, "amorphous Al₂O₃": {"valence": -2.41, "conduction": 4.1}}, "TASK": {"In₀.₅Ga₀.₅As": {"valence": 0.0, "conduction": 0.83}, "amorphous Al₂O₃": {"valence": -1.45, "conduction": 4.67}}, "r²SCAN": {"In₀.₅Ga₀.₅As": {"valence": 0.0, "conduction": 0.19}, "amorphous Al₂O₃": {"valence": -1.32, "conduction": 3.05}}, "G₀W₀ from HSE06, in the bulk crystal, on HSE06's scale, with no like correction to the defect's levels": {"known_error": "G₀W₀'s edges aren't shown to be better than the hybrids'. It has no vertex terms or vibrations, its gap of Si is 1.41 eV, or 26% over the 1.12 measured at room temperature, and a start from r²SCAN made seven crystals' gaps 6 to 15% narrower.", "In₀.₅Ga₀.₅As": {"valence": -0.53, "conduction": 0.14}}}, "lowest held charges as the Fermi level rises through the gap of In₀.₅Ga₀.₅As": {"HSE06": ["+1"], "HISS": ["+1"], "TASK": ["+1", "0"], "r²SCAN": ["+1"]}, "charge_transition_levels": [{"charges": "+1/0", "eV": {"HSE06": 0.84, "HISS": 1.06, "TASK": 0.56, "r²SCAN": 0.51}, "against In₀.₅Ga₀.₅As": {"over the conduction edge": ["HSE06", "HISS", "r²SCAN"], "in the gap": ["TASK"]}, "in_HSE06": {"both_charges_can_be_the_lowest": true, "mass_weighted_distortion_angstrom_root_u": 12.5, "note": "The two charges differ in their bonds, so the distortion and any relaxation energy include that rebonding, which may have a barrier.", "from the edges of In₀.₅Ga₀.₅As, eV": {"over_valence": 0.84, "under_conduction": -0.32}, "from the edges of amorphous Al₂O₃, eV": {"over_valence": 2.76, "under_conduction": 2.67}, "at the fixed atoms of charge 0": {"vertical_level_eV": 0.21, "relaxation_energy_eV": 0.63}, "eV in a cell of twice the area": 0.79}}, {"charges": "0/−1", "eV": {"HSE06": 0.86, "HISS": 1.12, "TASK": 0.84, "r²SCAN": 0.63}, "against In₀.₅Ga₀.₅As": {"over the conduction edge": ["HSE06", "HISS", "TASK", "r²SCAN"]}, "in_HSE06": {"both_charges_can_be_the_lowest": true, "mass_weighted_distortion_angstrom_root_u": 6.0, "from the edges of In₀.₅Ga₀.₅As, eV": {"over_valence": 0.86, "under_conduction": -0.34}, "from the edges of amorphous Al₂O₃, eV": {"over_valence": 2.79, "under_conduction": 2.65}, "at the fixed atoms of charge 0": {"vertical_level_eV": 1.33, "relaxation_energy_eV": 0.47}, "at the fixed atoms of charge −1": {"vertical_level_eV": 0.33, "relaxation_energy_eV": 0.54}, "eV in a cell of twice the area": 0.86}}], "U = E(q+1) + E(q−1) − 2E(q), in eV, by q": {"0": {"HSE06": 0.02, "HISS": 0.06, "TASK": 0.28, "r²SCAN": 0.12}}, "charge_states": [{"charge": "+1", "formation_energy_eV": {"HSE06": -0.53, "HISS": -0.63, "r²SCAN": -0.23}, "in_HSE06": {"net_spin_moment_mu_B": 0, "atoms": [{"atom": "H263", "bonds_angstrom": {"O120": 0.966}, "iao_charge": 0.38}], "new_bonds_angstrom": {"O120–H263": 0.97, "Al220–O228": 2.07}, "largest_move_of_a_host_atom_angstrom": {"within 5 Å": 0.44, "beyond": 0.27}, "included_correction_for_periodic_images_eV": 0.05, "near_atoms_angstrom": {"H263": [0.49, -0.06, -0.49], "O120": [-0.11, -0.79, -0.66], "In5": [-2.0, 0.56, -0.31], "As13": [-0.33, 2.16, 0.93], "Ga8": [1.07, -2.28, 0.1], "Al220": [-0.51, -0.94, -2.57], "Ga22": [1.06, 0.71, 2.53], "As16": [2.54, -0.62, 1.12], "O125": [-1.91, 0.17, -2.31], "O260": [0.78, 0.09, -3.28], "O175": [0.29, -2.49, -2.52], "Ga6": [1.14, 3.51, -0.59], "Al213": [2.12, 1.24, -2.94], "As12": [-3.53, -0.72, 1.31], "O126": [2.5, 2.49, -1.57], "In23": [-1.94, -2.38, 2.59], "O128": [2.22, -3.28, -0.89]}}, "change of HSE06's formation energy in a cell of twice the area, eV": 0.02, "higher_forms_without_the_electronic_search": {"r²SCAN": [{"eV_higher": 0.04, "net_spin_moment_mu_B": 0, "new_bonds_angstrom": {"O120–H263": 0.97}}, {"eV_higher": 0.44, "net_spin_moment_mu_B": 0, "new_bonds_angstrom": {"Ga8–O175": 1.98, "As16–H263": 1.52, "Al220–O228": 2.02}, "broken_bonds_angstrom": {"Ga8–As16": 3.45}}, {"eV_higher": 0.72, "net_spin_moment_mu_B": 0, "new_bonds_angstrom": {"O126–H263": 0.96}, "broken_bonds_angstrom": {"Ga6–O126": 3.34, "O165–Al213": 2.94}}, {"eV_higher": 0.85, "net_spin_moment_mu_B": 0, "new_bonds_angstrom": {"As13–H263": 1.53}, "broken_bonds_angstrom": {"As13–Ga22": 3.68}}]}}, {"charge": "0", "formation_energy_eV": {"HSE06": 0.31, "HISS": 0.43, "r²SCAN": 0.28}, "in_HSE06": {"net_spin_moment_mu_B": 1, "atoms": [{"atom": "H263", "bonds_angstrom": {"O120": 0.971}, "iao_charge": 0.36}, {"atom": "In5", "bonds_angstrom": {"O125": 2.1, "As12": 2.754, "As13": 2.846}, "bond_angles_degrees": [94.9, 105.1, 109.0], "iao_charge": 0.54, "iao_charge_in_the_clean_stack": 0.8}, {"atom": "O120", "bonds_angstrom": {"H263": 0.971, "Al220": 1.798, "Ga8": 1.929}, "bond_angles_degrees": [112.4, 120.4, 123.6], "iao_charge": -0.75, "iao_charge_in_the_clean_stack": -0.86}], "new_bonds_angstrom": {"O120–H263": 0.97}, "broken_bonds_angstrom": {"In5–O120": 3.31}, "largest_move_of_a_host_atom_angstrom": {"within 5 Å": 1.18, "beyond": 0.08}, "hirshfeld_spins": {"In5": 0.37, "As13": 0.1, "As12": 0.09, "Ga2": 0.06}, "hyperfine_couplings_MHz": [{"atom": "In5", "isotope": "In-115", "isotropic": 6451.7, "principal_values": [6380.6, 6386.6, 6588.0]}, {"atom": "Ga2", "isotope": "Ga-69", "isotropic": 505.8, "principal_values": [494.4, 494.8, 528.3]}, {"atom": "As13", "isotope": "As-75", "isotropic": 278.3, "principal_values": [244.6, 252.6, 337.6]}, {"atom": "As12", "isotope": "As-75", "isotropic": 261.0, "principal_values": [229.3, 232.5, 321.4]}], "localised_orbitals": [{"eV": 0.33, "spin": "up", "filling": 1.0, "share_on_the_near_atoms": 0.62, "largest_shares": {"In5": 0.29, "As12": 0.1, "As13": 0.1, "H122": 0.1}}], "included_correction_for_periodic_images_eV": 0.0, "near_atoms_angstrom": {"H263": [0.0, 0.0, 0.0], "O120": [0.05, -0.8, -0.55], "As13": [-0.3, 2.09, 0.87], "Al220": [-0.33, -0.72, -2.31], "Ga8": [1.16, -2.16, 0.24], "Ga22": [1.12, 0.78, 2.55], "In5": [-2.55, 1.24, -0.66], "O125": [-1.87, 0.11, -2.3], "As16": [2.68, -0.58, 1.23], "O260": [0.87, 0.18, -3.23], "O175": [0.08, -2.38, -2.57], "As12": [-3.41, -0.61, 1.18], "Ga6": [1.14, 3.52, -0.58], "Al213": [2.27, 1.19, -2.86], "O126": [2.54, 2.49, -1.56], "In23": [-1.92, -2.3, 2.52], "O128": [2.14, -3.15, -0.93]}}, "change of HSE06's formation energy in a cell of twice the area, eV": -0.02}, {"charge": "−1", "formation_energy_eV": {"HSE06": 1.17, "HISS": 1.55, "r²SCAN": 0.91}, "in_HSE06": {"net_spin_moment_mu_B": 0, "atoms": [{"atom": "H263", "bonds_angstrom": {"O120": 0.975}, "iao_charge": 0.36}, {"atom": "In5", "bonds_angstrom": {"O125": 2.209, "As12": 2.99, "As13": 3.022}, "bond_angles_degrees": [82.9, 91.8, 101.6], "iao_charge": 0.35, "iao_charge_in_the_clean_stack": 0.8}, {"atom": "O120", "bonds_angstrom": {"H263": 0.975, "Al220": 1.788, "Ga8": 1.923}, "bond_angles_degrees": [115.1, 118.8, 125.0], "iao_charge": -0.76, "iao_charge_in_the_clean_stack": -0.86}], "new_bonds_angstrom": {"O120–H263": 0.98}, "broken_bonds_angstrom": {"In5–O120": 3.63}, "largest_move_of_a_host_atom_angstrom": {"within 5 Å": 1.56, "beyond": 0.62}, "localised_orbitals": [{"eV": 0.45, "spin": "both", "filling": 1.0, "share_on_the_near_atoms": 0.66, "largest_shares": {"In5": 0.32, "As12": 0.1, "As13": 0.1, "H122": 0.05}}], "included_correction_for_periodic_images_eV": 0.04, "near_atoms_angstrom": {"H263": [-0.15, -0.04, 0.03], "O120": [0.05, -0.8, -0.54], "As13": [-0.27, 2.0, 0.91], "Al220": [-0.35, -0.7, -2.28], "Ga8": [1.17, -2.15, 0.25], "Ga22": [1.18, 0.83, 2.56], "O125": [-1.88, 0.12, -2.33], "As16": [2.71, -0.58, 1.25], "In5": [-2.67, 1.58, -0.88], "O260": [0.87, 0.18, -3.23], "O175": [0.06, -2.36, -2.58], "As12": [-3.3, -0.57, 1.1], "Ga6": [1.1, 3.49, -0.53], "Al213": [2.27, 1.17, -2.85], "O126": [2.51, 2.48, -1.56], "In23": [-1.94, -2.27, 2.52], "O128": [2.14, -3.14, -0.92]}}, "change of HSE06's formation energy in a cell of twice the area, eV": -0.03, "higher_forms_without_the_electronic_search": {"r²SCAN": [{"eV_higher": 0.41, "net_spin_moment_mu_B": 0, "new_bonds_angstrom": {"In5–H263": 1.74}, "broken_bonds_angstrom": {"In5–O120": 2.69}}, {"eV_higher": 0.92, "net_spin_moment_mu_B": 0, "new_bonds_angstrom": {"Ga22–H263": 1.63}, "broken_bonds_angstrom": {"Ga22–As31": 3.3, "O165–Al213": 2.57}}, {"eV_higher": 1.14, "net_spin_moment_mu_B": 0, "new_bonds_angstrom": {"Ga6–H263": 1.78, "In17–H263": 2.09}}, {"eV_higher": 1.2, "net_spin_moment_mu_B": 0, "new_bonds_angstrom": {"As16–H263": 1.52}, "broken_bonds_angstrom": {"In1–As16": 3.62}}, {"eV_higher": 1.6, "net_spin_moment_mu_B": 0, "new_bonds_angstrom": {"As16–H263": 1.55, "Ga22–H263": 1.9}, "broken_bonds_angstrom": {"As16–Ga22": 3.26}}]}}], "agreement_of_the_functionals": {"formation_energies_of_one_sign": "3 of 3"}, "run_times": ["r²SCAN relaxation in our DFT code (262 atoms): 176 s on 16 vCPUs (AMD EPYC).", "search of the defect's forms with the learned potential PET-MAD, 2 runs (263 atoms): 680 to 906 s each on 16 vCPUs (AMD EPYC).", "r²SCAN single point with a search for lower states in our DFT code (262 atoms): 114 s on 32 vCPUs (AMD EPYC).", "r²SCAN rough single points on the proposed forms in our DFT code, 5 runs (263 atoms): 222 to 317 s each on 16 vCPUs (AMD EPYC 9755, Intel Xeon 6975P-C).", "r²SCAN relaxation in our DFT code, 25 runs (262 to 263 atoms): 14 to 32 s each on one H100.", "relaxations with a learned potential, and not DFT, 6 runs (263 atoms): 12 to 18 s each on one shared H100.", "r²SCAN single point with a search for lower states in our DFT code, 4 runs (263 atoms): 15 to 26 s each on one H100.", "HSE06 relaxation in our DFT code (262 atoms): 330 s on 32 vCPUs (AMD EPYC).", "HSE06 single point with a search for lower states in our DFT code (262 atoms): 55 s on one H200.", "HSE06 relaxation in our DFT code, 6 runs (263 to 525 atoms): 23 to 141 s each on one H100.", "HSE06 single point with a search for lower states in our DFT code, 6 runs (263 atoms): 55 to 76 s each on one H100.", "HISS single point with a search for lower states in our DFT code, 4 runs (262 to 263 atoms): 68 to 89 s each on one H100.", "TASK single point with a search for lower states in our DFT code, 3 runs (263 atoms): 16 to 22 s each on one H100.", "TASK single point with a search for lower states in our DFT code (262 atoms): 143 s on 32 vCPUs (AMD EPYC).", "HSE06 relaxation in our DFT code (524 atoms): 81 s on one H200."]}